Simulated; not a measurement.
{"material": "amorphous SiO₂/largely crystalline HfO₂ with an oxide layer of 75% Al and 25% Y", "family": "dipole layers between amorphous silica and largely crystalline hafnia", "design": {"dopant": "Al", "codopant": "Y", "share": 25}, "added_cations_1e14_per_cm2": {"Al": 5.44, "Y": 1.81}, "method": "Learned potentials made this structure. NEP89 quenched the two films, and PET-MAD relaxed them, and then, with every mass set to 25 u, melted the middle of the stack at 5000 K, held it at 3200 K for 4.5 ps, cooled it to 1400 K in 9 ps and then to 100 K, and relaxed it. r²SCAN at 500 eV (PAW, Γ point, dipole correction) then relaxed it for up to 12 steps, towards 0.12 eV/Å. Atoms tagged 0 stayed where the potentials put them, and those tagged 2 moved as one body. The undoped stacks' and crystalline oxides' values were calculated beforehand in the DFT code, with the same PAW files. A threshold shift is the vacuum step of a blank, which is the same stack with a layer of HfO₂, less this stack's.", "check_against_measurements": "This method missed its check: for six elements, differences between mean shifts were 0.32 V off, where 0.25 was allowed and predicting no change gives 0.44. That supports a large change's direction, and not its size. The other quantities are unchecked. Measured with Al alone, in other stacks: +40 mV for each 10¹⁴/cm² (Suarez-Segovia et al., IEEE Electron Device Letters), and +0.12 V for 0.56 nm of its oxide (Zheng et al., IEEE Transactions on Electron Devices, 2022). Measured with Y alone, in other stacks: −0.14 V for 0.1 nm of its oxide, and −0.22 V for 0.7 nm (Zheng et al., IEEE Transactions on Electron Devices, 2022).", "limits": "There is no silicon channel, gate metal or fixed charge, and the layer was put at the interface by hand. The potentials have no explicit long-range electrostatics. PET-MAD's energies favour large dipoles more than r²SCAN's do, so it probably exaggerates differences between layers. The slab's free faces can set its gap. The melt's height is fixed by an assumed volume for each oxide, which the added thickness mostly repeats.", "note": "This is one small glass. Its step scatters from glass to glass by 0.6 to 1.2 V, depending on the layer, so only the mean of many is a prediction. A state's shares are as the DFT code divides it among the atoms, and another division would give other shares.", "zero_of_the_shifts": "The blank only adds HfO₂ to HfO₂, which should shift nothing, yet its vacuum step lies 0.26 ± 0.05 V from that of the stack with no layer, for an unknown cause. So the zero of these shifts is unsure by about that much, and those from the blank were mostly more negative than the measured ones. This layer's mean shift is negative from the blank and positive from the stack with no layer, so the calculation doesn't show which way it moves a threshold.", "threshold_shift_of_all_cells_V": {"mean": -0.074, "standard_error": 0.081, "cells": 128, "mean_from_the_stack_with_no_layer": 0.19}, "r2SCAN": {"vacuum_step_hafnia_less_silica_eV": -1.362, "slab_gap_eV": 4.504, "highest_filled_state_shares": {"O": 0.95, "Si": 0.0, "Hf": 0.05, "Al": 0.0, "Y": 0.0}, "lowest_empty_state_shares": {"O": 0.4, "Si": 0.0, "Hf": 0.59, "Al": 0.0, "Y": 0.01}, "threshold_shift_V": -0.544, "largest_force_left_eV_per_angstrom": 0.104, "dopants": {"Al": {"effective_coordination_number": 4.35, "oxygen_bond_angstrom": 1.797, "share_of_its_oxygens_on_Si": 0.43, "share_of_its_oxygens_on_Hf": 0.52}, "Y": {"effective_coordination_number": 6.0, "oxygen_bond_angstrom": 2.338, "share_of_its_oxygens_on_Si": 0.17, "share_of_its_oxygens_on_Hf": 0.67}}, "Si_O_Si_bridges": 42, "oxygens_on_one_Si": 12, "O_O_bonds": 0}, "structure_from_the_learned_potentials": {"cell_angstrom": [10.5, 10.5, 28.0], "elements": "O O O O O Si O Si O O O O Si O Si O Si O Si O O O O Si O Si Si Si O Si O O O Si O Si Si O Si Si O O Si O O Si O Si O O O O O O O Si Si O O O O Si O O O O O O Si O O Si O Hf O O O O Hf Hf O O Hf O O Hf O O Hf O Hf O O O O O Hf O Hf O O O O O O O Hf O O O Hf Hf Hf O O Hf O Hf Hf O O O Hf Hf Hf O O O O O O Hf Hf Hf O O Hf O O O O O O Hf Al Y O O Al Al O O O Y Al O Al O O O O O Al O", "tags": "00010111010101100110000000010110111000000010110111001100010111111011110112222121121122112121222212112222122121122112121222111122211211121111121211111111111111111111", "positions_angstrom": [[1.98, 3.914, 7.798], [7.871, 2.614, 7.916], [5.545, 5.747, 6.42], [6.453, 6.996, 10.519], [4.013, 0.08, 5.84], [9.511, 4.094, 12.577], [4.815, 3.675, 10.864], [3.798, 4.258, 11.976], [9.98, 6.447, 5.038], [6.301, 4.538, 15.129], [4.756, 4.007, 8.188], [5.725, 10.086, 10.57], [0.583, 4.335, 8.528], [8.056, 9.125, 9.566], [6.124, 9.688, 12.05], [0.914, 9.46, 8.778], [7.845, 2.907, 6.301], [4.014, 4.085, 13.545], [1.957, 0.125, 9.414], [8.814, 4.104, 5.78], [8.344, 1.584, 5.466], [6.611, 7.559, 8.097], [1.002, 4.284, 5.384], [5.262, 9.753, 6.456], [1.362, 9.98, 6.264], [8.335, 0.04, 5.988], [10.143, 5.045, 5.879], [1.153, 2.436, 11.578], [5.351, 8.254, 5.832], [4.621, 0.253, 14.339], [0.937, 1.756, 13.041], [2.798, 0.661, 8.092], [2.327, 3.588, 11.609], [8.667, 10.107, 10.701], [3.457, 1.112, 13.75], [9.176, 7.733, 5.677], [5.084, 4.227, 6.618], [10.095, 8.07, 6.973], [2.203, 3.553, 6.21], [0.196, 9.522, 7.329], [6.27, 3.27, 6.05], [4.989, 9.603, 8.043], [4.724, 0.019, 9.381], [9.394, 0.018, 7.243], [8.681, 1.122, 10.078], [5.545, 3.164, 9.489], [2.123, 1.965, 5.905], [5.652, 6.746, 11.876], [10.104, 9.793, 11.322], [9.709, 5.672, 12.183], [6.756, 10.362, 6.327], [8.835, 9.25, 5.059], [5.286, 8.286, 12.404], [7.734, 9.767, 12.033], [10.26, 2.956, 8.7], [2.582, 0.539, 6.492], [6.294, 7.138, 6.55], [3.299, 10.061, 10.139], [7.734, 7.048, 5.869], [7.184, 3.3, 9.979], [8.948, 6.77, 9.736], [7.34, 5.1, 14.05], [1.617, 9.435, 13.423], [4.141, 5.99, 11.818], [1.392, 1.331, 10.38], [10.331, 5.324, 7.481], [5.112, 1.604, 9.201], [0.802, 5.192, 9.854], [8.623, 2.552, 9.311], [5.816, 0.253, 13.235], [3.7, 4.014, 5.802], [7.576, 7.561, 9.438], [1.803, 4.694, 18.69], [1.772, 6.976, 21.434], [5.27, 0.294, 22.962], [0.022, 0.607, 21.135], [5.269, 3.101, 22.9], [1.668, 2.105, 19.187], [8.773, 1.726, 21.429], [5.308, 7.959, 15.918], [0.333, 10.135, 18.321], [1.77, 0.294, 22.957], [0.034, 3.507, 18.658], [5.553, 9.243, 17.745], [5.274, 8.354, 22.908], [5.273, 6.978, 21.438], [8.436, 9.489, 18.728], [8.582, 5.982, 14.731], [3.523, 9.642, 22.533], [1.735, 7.5, 19.113], [0.024, 9.644, 22.531], [0.372, 4.165, 16.622], [3.522, 0.608, 21.142], [8.772, 5.541, 22.959], [5.267, 5.54, 22.962], [7.026, 8.386, 20.957], [5.044, 0.723, 17.687], [0.022, 5.86, 21.14], [7.5, 0.592, 15.421], [5.254, 7.225, 19.354], [1.77, 5.54, 22.955], [3.522, 5.861, 21.139], [1.768, 3.101, 22.894], [7.021, 5.862, 21.146], [1.362, 1.098, 15.556], [3.515, 3.13, 20.944], [0.019, 4.39, 22.524], [3.234, 10.18, 18.22], [0.022, 8.381, 20.954], [3.569, 7.483, 17.005], [7.146, 3.093, 18.84], [3.518, 4.39, 22.526], [5.271, 1.726, 21.433], [8.79, 1.747, 19.356], [4.488, 6.586, 14.725], [7.023, 9.644, 22.538], [5.421, 1.689, 19.319], [1.771, 1.726, 21.426], [1.71, 0.9, 17.612], [1.775, 8.352, 22.903], [8.771, 3.102, 22.898], [0.017, 3.132, 20.941], [0.008, 2.662, 15.333], [7.077, 8.024, 18.803], [10.306, 8.27, 18.804], [10.228, 7.492, 16.932], [7.02, 3.135, 20.947], [7.022, 0.611, 21.148], [8.774, 8.353, 22.911], [8.698, 4.258, 18.598], [10.225, 1.884, 17.322], [7.02, 4.391, 22.53], [3.574, 3.691, 18.437], [3.609, 8.289, 18.795], [8.757, 7.037, 19.346], [8.777, 0.295, 22.959], [8.685, 8.05, 15.659], [7.102, 7.3, 16.868], [7.991, 3.927, 13.082], [8.768, 1.937, 14.81], [10.121, 3.125, 11.433], [3.531, 8.384, 20.952], [5.491, 4.174, 18.544], [8.773, 6.98, 21.439], [10.266, 6.196, 13.891], [2.887, 7.55, 13.389], [10.454, 4.188, 13.918], [5.407, 0.903, 15.618], [9.104, 0.516, 18.03], [4.55, 4.807, 15.061], [4.13, 9.264, 14.8], [6.947, 9.058, 15.019], [7.217, 1.357, 17.325], [1.724, 6.003, 16.778], [10.409, 6.415, 10.677], [9.762, 8.017, 13.887], [1.85, 0.577, 13.928], [6.589, 6.073, 12.977], [1.413, 6.442, 14.556], [3.516, 2.024, 17.301], [3.54, 4.62, 16.536], [8.959, 10.044, 16.282], [0.218, 8.784, 12.57], [0.981, 7.425, 11.738]]}, "structure_after_r2SCAN": {"cell_angstrom": [10.5, 10.5, 28.0], "elements": "O O O O O Si O Si O O O O Si O Si O Si O Si O O O O Si O Si Si Si O Si O O O Si O Si Si O Si Si O O Si O O Si O Si O O O O O O O Si Si O O O O Si O O O O O O Si O O Si O Hf O O O O Hf Hf O O Hf O O Hf O O Hf O Hf O O O O O Hf O Hf O O O O O O O Hf O O O Hf Hf Hf O O Hf O Hf Hf O O O Hf Hf Hf O O O O O O Hf Hf Hf O O Hf O O O O O O Hf Al Y O O Al Al O O O Y Al O Al O O O O O Al O", "tags": "00010111010101100110000000010110111000000010110111001100010111111011110112222121121122112121222212112222122121122112121222111122211211121111121211111111111111111111", "positions_angstrom": [[1.98, 3.914, 7.798], [7.871, 2.614, 7.916], [5.545, 5.747, 6.42], [6.434, 6.907, 10.469], [4.013, 0.08, 5.84], [9.354, 3.991, 12.444], [4.779, 3.604, 10.819], [3.711, 4.184, 11.871], [9.98, 6.447, 5.038], [6.165, 4.354, 15.001], [4.756, 4.007, 8.188], [5.746, 10.057, 10.523], [0.583, 4.335, 8.528], [8.053, 9.069, 9.544], [6.124, 9.582, 11.98], [0.914, 9.46, 8.778], [7.845, 2.907, 6.301], [3.882, 3.945, 13.429], [1.963, 0.102, 9.397], [8.814, 4.104, 5.78], [8.344, 1.584, 5.466], [6.611, 7.559, 8.097], [1.002, 4.284, 5.384], [5.262, 9.753, 6.456], [1.362, 9.98, 6.264], [8.335, 0.04, 5.988], [10.143, 5.045, 5.879], [1.061, 2.4, 11.481], [5.351, 8.254, 5.832], [4.508, 0.116, 14.149], [0.84, 1.708, 12.942], [2.798, 0.661, 8.092], [2.23, 3.543, 11.492], [8.648, 10.072, 10.66], [3.378, 0.927, 13.432], [9.176, 7.733, 5.677], [5.084, 4.227, 6.618], [10.095, 8.07, 6.973], [2.203, 3.553, 6.21], [0.196, 9.522, 7.329], [6.27, 3.27, 6.05], [4.989, 9.603, 8.043], [4.728, 0.017, 9.366], [9.394, 0.018, 7.243], [8.644, 1.075, 10.03], [5.557, 3.143, 9.463], [2.123, 1.965, 5.905], [5.572, 6.657, 11.788], [10.084, 9.763, 11.279], [9.566, 5.566, 12.061], [6.756, 10.362, 6.327], [8.835, 9.25, 5.059], [5.255, 8.204, 12.305], [7.732, 9.672, 11.999], [10.26, 2.956, 8.7], [2.582, 0.539, 6.492], [6.294, 7.138, 6.55], [3.307, 10.065, 10.135], [7.734, 7.048, 5.869], [7.188, 3.289, 9.978], [8.921, 6.703, 9.661], [7.201, 4.937, 13.935], [1.492, 9.302, 13.348], [4.056, 5.911, 11.708], [1.341, 1.285, 10.326], [10.331, 5.324, 7.481], [5.137, 1.588, 9.156], [0.814, 5.173, 9.85], [8.628, 2.536, 9.312], [5.812, 0.152, 13.165], [3.7, 4.014, 5.802], [7.559, 7.514, 9.419], [1.633, 4.425, 18.529], [1.613, 6.666, 21.184], [5.11, -0.017, 22.711], [-0.138, 0.296, 20.885], [5.11, 2.79, 22.649], [1.495, 1.82, 18.972], [8.614, 1.416, 21.178], [5.164, 7.783, 15.726], [0.162, 9.878, 18.067], [1.61, -0.017, 22.706], [-0.134, 3.227, 18.442], [5.376, 8.988, 17.564], [5.114, 8.043, 22.657], [5.114, 6.667, 21.188], [8.271, 9.202, 18.419], [8.449, 5.809, 14.601], [3.364, 9.332, 22.283], [1.576, 7.227, 18.842], [-0.136, 9.334, 22.281], [0.242, 3.929, 16.432], [3.362, 0.297, 20.891], [8.613, 5.231, 22.708], [5.108, 5.229, 22.711], [6.867, 8.075, 20.706], [4.864, 0.472, 17.459], [-0.138, 5.549, 20.889], [7.355, 0.426, 15.15], [5.087, 6.933, 19.104], [1.611, 5.23, 22.704], [3.362, 5.55, 20.888], [1.609, 2.79, 22.644], [6.862, 5.551, 20.896], [1.298, 0.93, 15.354], [3.356, 2.82, 20.694], [-0.14, 4.079, 22.273], [3.064, 9.922, 17.966], [-0.138, 8.07, 20.703], [3.395, 7.267, 16.767], [6.992, 2.806, 18.588], [3.359, 4.08, 22.275], [5.111, 1.416, 21.182], [8.646, 1.45, 19.105], [4.358, 6.409, 14.549], [6.864, 9.333, 22.287], [5.294, 1.374, 19.092], [1.611, 1.415, 21.175], [1.548, 0.647, 17.39], [1.616, 8.041, 22.652], [8.611, 2.792, 22.647], [-0.142, 2.821, 20.69], [-0.1, 2.461, 15.114], [6.914, 7.732, 18.572], [10.141, 8.024, 18.572], [10.069, 7.265, 16.709], [6.861, 2.824, 20.696], [6.863, 0.301, 20.897], [8.614, 8.042, 22.66], [8.538, 3.979, 18.389], [10.072, 1.638, 17.069], [6.861, 4.081, 22.28], [3.404, 3.433, 18.267], [3.456, 8.04, 18.556], [8.6, 6.767, 19.099], [8.617, -0.016, 22.708], [8.521, 7.867, 15.485], [6.924, 7.056, 16.632], [7.838, 3.79, 12.931], [8.659, 1.752, 14.57], [10.005, 3.041, 11.302], [3.371, 8.073, 20.701], [5.331, 3.883, 18.364], [8.614, 6.669, 21.189], [10.134, 6.038, 13.779], [2.726, 7.4, 13.279], [10.304, 4.06, 13.771], [5.238, 0.784, 15.438], [8.942, 0.255, 17.742], [4.416, 4.645, 14.944], [4.012, 9.134, 14.623], [6.791, 8.87, 14.844], [7.083, 1.124, 17.078], [1.568, 5.776, 16.647], [10.339, 6.343, 10.624], [9.618, 7.85, 13.738], [1.766, 0.458, 13.73], [6.473, 5.95, 12.89], [1.276, 6.273, 14.423], [3.351, 1.789, 17.122], [3.398, 4.417, 16.391], [8.827, 9.879, 16.005], [0.104, 8.67, 12.494], [0.892, 7.326, 11.676]]}, "run_times": ["melt and quench of 2 cells with the learned potential PET-MAD, 64 runs (164 atoms): 2,008 to 5,995 s each on 4 vCPUs (AMD EPYC, Intel Xeon).", "r²SCAN relaxation, 128 runs (164 atoms): 88 to 833 s each on 16 vCPUs (AMD EPYC, Intel Xeon).", "HSE06 single point, 4 runs (164 atoms): 411 to 614 s each on 16 vCPUs (AMD EPYC)."]}